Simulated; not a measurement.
{"formula": "Cu2ZrTeSe2", "space_group": "C2/m", "property": "orbital make-up of the electronic states", "method": {"name": "r²SCAN, with Löwdin's projections of the states", "program": "our DFT code", "known_error": "In our tests on 61 crystals, our DFT code and VASP agreed within 0.05 eV on a centre and 1 point on a share nine times in ten, but another choice of orbitals often changes a share by 10 to 60% of itself, and typically moves a centre by 0.1 eV, or by 0.3 for an early metal's d and 0.7 for a metal's p."}, "notes": ["Our DFT code projects the states on free atoms' orbitals, made orthogonal by Löwdin's method, and our own script averages over energy, so counts and shares are approximate.", "A shell's centre is the mean energy of the middle 80% of its filled states, over all its element's atoms, and its marks are the means around their 10% and 90% points. Its count includes its share of the bonds, so a formally empty shell has one too.", "Energies are from the valence-band top, and states are counted down to −12 eV, or −17 for Zr 4d, Te 5s, Te 5p and Se 4p. A shell may have gaps between its marks, so its centre is a mean and needn't be a level. Weight in a distant band can pull a mark far out, and the centre too.", "The shares of the highest filled and the lowest empty state are means over any states that are degenerate with them. Those within 0.3 eV can differ, since a flatter band nearby can outweigh that state.", "The rest of the states lies in shells that aren't named, such as most elements' outer s, or in no orbital, as between the atoms. Most metals' empty p shells aren't projected on, so their neighbours' counts and shares take in part of that weight.", "These states are calculated without spin–orbit coupling, which would split Se 4p and Te 5p.", "The remaining notes are on the crystal's structure and ground state.", "r²SCAN puts Cu's and Ag's filled d levels too high, so such a compound's gap is typically 0.6 to 1.1 eV too narrow, and can close."], "structure": {"cell": {"a": 19.892, "b": 3.933, "c": 6.988, "beta": 99.03}, "sites": [["Cu", "4i", 0.0505, 0, 0.1472], ["Cu", "4i", 0.288, 0, 0.5615], ["Zr", "4i", 0.3478, 0, 0.9567], ["Te", "4i", 0.0783, 0, 0.7971], ["Se", "4i", 0.2466, 0, 0.2193], ["Se", "4i", 0.4094, 0, 0.6621]], "relaxed_in": "r²SCAN", "starting_structure": "a calculated one from the Open Quantum Materials Database"}, "values": {"filled_shells": {"Cu 3d": {"electrons_per_atom": 9.7, "centre_eV": -2.61, "lower_mark_eV": -4.0, "upper_mark_eV": -1.4}, "Zr 4d": {"electrons_per_atom": 2.9, "centre_eV": -3.08, "lower_mark_eV": null, "upper_mark_eV": -1.0}, "Te 5s": {"electrons_per_atom": 1.8, "centre_eV": -11.32, "lower_mark_eV": -11.6, "upper_mark_eV": -7.7}, "Te 5p": {"electrons_per_atom": 4.4, "centre_eV": -2.77, "lower_mark_eV": -4.8, "upper_mark_eV": -0.9}, "Se 4p": {"electrons_per_atom": 4.7, "centre_eV": -3.6, "lower_mark_eV": -5.5, "upper_mark_eV": -1.1}}, "shares_within_0.3_eV_of_the_valence_band_top_percent": {"Se 4p": 38, "Te 5p": 25, "Cu 3d": 23, "Zr 4d": 13, "the rest": 2}, "shares_within_0.3_eV_of_the_conduction_band_bottom_percent": {"Zr 4d": 74, "Te 5p": 8, "Cu 3d": 5, "Se 4p": 5, "the rest": 8}, "shares_of_the_highest_filled_state_percent": {"Se 4p": 41, "Te 5p": 26, "Cu 3d": 19, "Zr 4d": 13, "the rest": 1}, "shares_of_the_lowest_empty_state_percent": {"Zr 4d": 76, "Te 5p": 8, "Cu 3d": 4, "Se 4p": 3, "the rest": 9}}, "ground_state": {"method": "r²SCAN", "program": "our DFT code", "energy_above_hull_meV_per_atom": 54, "magnetic_order": "none"}, "notes_on_the_results": {"notes": ["Part of Zr 4d lies far down, among the s bands, which pull its lower mark down to −8.3 eV, so that isn't given as a value."]}, "run_times": {"this_property": ["Our DFT code, r²SCAN single point with density of states (12 atoms, 320 k-points, 1,800-point k-mesh for the density of states): 2.1 min on 16 vCPUs (Intel Xeon)."]}}